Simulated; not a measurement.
{"formula": "ScRhF6", "space_group": "R-3", "property": "point defect", "of": {"defect": "Mg on Sc's site"}, "method": {"name": "r²SCAN supercell at one k-point, searched from several starting structures in PBEsol, corrected for its size, and set against HSE06's band edges", "program": "VASP 6.6.1, with our DFT code for the band edges and the permittivity, and pydefect 0.10.1 for the correction", "known_error": "Twenty-four acceptors' levels were 0.26 eV from measured ones on average, and mostly too deep; formation energies were 0.5 eV off for Schottky and Frenkel pairs, nearly all in halides, and a like calculation of neutral oxygen vacancies was 0.8 eV off."}, "notes": ["Charges from +1 to −1 were calculated, in a supercell of 64 atoms whose images lie 10.2 Å apart. There, at one k-point, VASP relaxed seven defect structures with PBEsol, and then, with r²SCAN, the best at each charge that the defect held. A relaxation stops, often at its first step in the second functional, once it is predicted to gain under 4 meV more in the first or 8 meV in the second, and that gain is counted. One that runs out of steps may have up to 50 meV left. The size correction (after Kumagai and Oba) uses a static permittivity of 6.0 to 6.7 by axis.", "Only the nearest neighbours are listed, so longer bonds may be left out.", "The remaining notes are on the crystal's structure and ground state.", "In our tests on compounds of Rh, Ir, Pd, Pt or Au with oxygen or a halogen, the gap in r²SCAN was typically 30 to 50% narrower than HSE06's, which may itself be too wide."], "caution": "Some of these results are doubtful; see the notes after them.", "values": {"stable_charges": null, "transition_levels": null, "formation_energy_with_fermi_level_at_valence_band_top_eV": null, "formation_energy_with_fermi_level_in_mid_gap_eV": null}, "structure": {"cell": {"a": 5.121, "c": 13.945}, "sites": [["Sc", "3a", 0, 0, 0], ["Rh", "3b", 0, 0, 0.5], ["F", "18f", 0.0053, 0.3712, 0.2494]], "relaxed_in": "r²SCAN", "starting_structure": "a calculated one, made by putting other elements into a structure from the Materials Project or the Crystallography Open Database and relaxing it with the learned potential PET-OMat"}, "ground_state": {"method": "r²SCAN", "program": "our DFT code", "energy_above_hull_meV_per_atom": 22, "magnetic_order": "none"}, "notes_on_the_results": {"notes": ["The band edges are HSE06's, by our DFT code, 4.3 eV apart. Aligned by the mean electrostatic potential, HSE06's valence-band top lies 1.22 eV below r²SCAN's, and its conduction-band bottom 0.75 eV above r²SCAN's, whose gap is 2.35 eV with the supercell's settings. Unless it is said below, a deep level stays put while those edges move, so its depth changes by that edge's shift.", "The defect's levels aren't settled, since at a charge of +1 a run didn't finish or didn't settle.", "The study goes on without counting those runs of the defect, so none of the numbers below is settled. As the Fermi level rises through the gap, the defect's charge goes from 0 to −1. (0/−1) lies 1.75 eV above the valence-band top and 2.57 eV below the conduction-band bottom: its hole traps itself on a single Rh (one with 6 F neighbours). That comes from the closed shell's own orbital, counted from the band edge, which avoids the self-interaction that spreads such a carrier. This level moves with that edge, so HSE06's shift is no part of its depth. A missing state could only deepen the acceptor level.", "At a charge of −1, it has 6 F at 2.00 Å, where Sc had 6 F at 2.02 Å. At a charge of 0 the defect has the trapped hole. 76% of its orbital is on one Rh, with 10% on one F nearby. The Rh's 6 bonds to F, of 1.95 to 2.01 Å, shorten by between 0.03 and 0.09 Å.", "Formation energy, not settled: −0.56 eV with the Fermi level in mid-gap (−0.15 eV at the valence-band top and −2.72 eV at the conduction-band bottom), under the conditions of growth that favour the defect most, with chemical potentials, counted from the elements at 0 K, of −9.58 eV for Mg and −13.75 eV for Sc, in equilibrium with solid MgRhF₆ from the Materials Project. Where the energy is below zero, the defect would form until it had moved the Fermi level. These energies put the crystal 22 meV per atom above its competing phases, which is within the functional's error, so the chemical potentials are those at which those phases coexist.", "At a charge of 0 the defect can capture an electron from the conduction-band bottom, which frees 2.57 eV. Its luminescence isn't settled, since its levels aren't, so these numbers are only for information. The atoms then move, by 1.5 amu^½ Å in mass-weighted distance, and give 1.00 eV to phonons, so the emission peaks at 1.57 eV. Of that relaxation, 0.36 eV is the correction for the cell's size, mostly for the ions' polarisation beyond it. The motion and its forces are only those within the cell. By the forces that set off that motion, the phonons' mean energy is 74 meV, and so the Huang–Rhys factor is 13. That makes the band 0.64 eV wide at half its height in the cold, and 0.68 eV at 300 K. The two states' parabolas cross 0.62 eV up, which is the classical barrier to capture without light. Any error in HSE06's gap passes into these energies.", "At a charge of +1 at least one starting structure didn't settle, or rearranged the whole cell, and is left out."]}, "run_times": {"this_property": ["Our DFT code, r²SCAN single point (8 atoms, 98 k-points): 6 s on 4 vCPUs (Intel Xeon).", "Our DFT code, HSE06 single point with band energies (8 atoms, 98 k-points, bands at 3 k-points): 28 s on 16 vCPUs (Intel Xeon).", "Our DFT code, r²SCAN single point with band energies (8 atoms, 6×6×6 k-mesh, bands at 4 k-points): 6 s on 4 vCPUs (Intel Xeon).", "Our DFT code, r²SCAN DFPT Γ-point phonons, permittivity and Born charges with their ground state (8 atoms, 162 k-points, 648-point k-mesh for the field's response in a reduced basis): 2.9 min on 16 vCPUs (Intel Xeon).", "pydefect, finite-size charge corrections, 11 runs: 2 to 3 s each on 4 vCPUs (AMD EPYC), summing to 24 s.", "Its runs, timed or not, include those on the perfect crystal, and any on an element, but not those behind its hull of competing phases."]}}